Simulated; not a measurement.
{"title": "The residual resistivity of Ni3Al (L12) with Al on sites of Ni, 5.8 for each 100 of all its sites, which is 8% of its Ni sites", "composition, at.%": {"Al": 30.8, "Ni": 69.2}, "the perfect crystal": "Ni3Al (L12), Pm-3m (221)", "series": ["The residual resistivity of Ni3Al (L12) with Al on sites of Ni", "The residual resistivity of Ni3Al (L12) with defects, about 6 for each 100 of all the crystal's sites", "The residual resistivity of aluminides with Al on sites of the other element, about 6 for each 100 of all the crystal's sites"], "method": "The Kubo–Greenwood formula, summed by our own script on the levels and velocities of plane-wave PAW DFT in VASP 6.6.1, in PBEsol, r²SCAN and LDA, all on structures that PBEsol relaxed at 400 eV on 2×2×2 k-points. Each method has one self-consistent run on each cell, on 8 other inequivalent k-points, at 400 eV, with a Gaussian smearing of 0.1 eV and the PBE PAW datasets Al and Ni. The moments are collinear and began parallel, but were free to turn over, and no other magnetic order was tried. Each spin's resistivity is fitted alone, and the two are combined in parallel, as if no spin flipped. PBEsol comes first, since r²SCAN tends to overestimate metals' moments. Since weak moments are easily lost, each run's charge first settled without spin, and moments of 0.4 μB on each Ni then had 20 steps of plain mixing, before Pulay's. The atoms' relaxation lacked that care, and may have had smaller moments or none. A periodic cell conducts perfectly by itself, so each one's conductivity, as a mean over directions, was summed with an added scattering rate η of 0.1 to 0.5 eV (a Lorentzian's half width), and fitted to 1/(ρ + aη) + cη. The result is the cells' mean ρ, and the extrapolation is our own. The atoms are at rest, so it leaves out phonons, as well as grain boundaries, surfaces, spin–orbit coupling and localisation beyond the cell.", "structures found by": "Three supercells of different shapes each had 52 Al and 156 Ni sites. In each, 12 random Ni atoms were replaced by Al. Each cell was shaken and relaxed on the learned potential PET-MAD, and PBEsol then relaxed its atoms and its cell. The disorder is frozen in, and wasn't annealed. We didn't calculate whether the crystal would hold so much, or would hold it in this form, so a real film may instead have other defects, clusters or a second phase.", "our tests": "We compared about 680 of our results with about 3 defects for each 100 sites, in PBEsol, with the dilute limit by another method and program, which they needn't match exactly. In hosts with ample carriers, about 530 defects with no spin gave a median of 0.99 times that limit, with four fifths between 0.78 and 1.22 times, and all between 0.3 and 2.5. Another 70 weak scatterers, whose limit is under 5 µΩ·cm, gave 0.8 to 2.3 times, and 34 that were run with spin 0.2 to 1.9. In semimetals and other hosts with few carriers, 46 gave 0.1 to 3.3 times. That leaves out the cases that we call unresolved and ten whose guests lay in another place, and no larger amount was compared. The functionals share these errors, so their spread is no bound on them.", "lab check": "This method narrowly passed its lab check on crystals. r²SCAN (or PBEsol, for three with moments) was off by a factor of 1.32 on average, where our limit for passing is 1.35, against the measured residual resistivities of 21 crystals with 2 to 26% of vacancies or solutes. It gave 0.6 to 1.3 times the measured value, but 3.5 times for one nitride whose perfect crystal is unstable. It put in the right order all ten pairs that differ only in amount, and whose measured values differ by over 20%. None had interstitials or exchanged atoms, and none was of NiAl, TiN, Ru, Mo, Rh or Ir.", "doubts": ["Its moments began parallel, and its electrons' spins never flip. Unaligned moments or spin–orbit coupling could raise the value. r²SCAN tends to overestimate metals' moments.", "Some of these results are doubtful; see the notes after them."], "results": {"PBEsol": {"the residual resistivity, in µΩ·cm": 52.4, "the same from each cell alone, µΩ·cm": [47.8, 57.2, 52.3], "the same from η of 0.2 to 0.6 eV, µΩ·cm": 74.0, "the same for each spin alone, along the starting moments and against them, as a mean over the cells with spin, µΩ·cm": [100, 110], "the same for the perfect crystal, which should give zero, µΩ·cm": 3.1, "the perfect crystal's for each spin alone, µΩ·cm": [5.5, 7.1], "the perfect crystal's states there": 0.9}, "r²SCAN": {"the residual resistivity, in µΩ·cm": 47.0, "the same from each cell alone, µΩ·cm": [41.1, 52.8, 47.0], "the same from η of 0.2 to 0.6 eV, µΩ·cm": 69.8, "the same for each spin alone, along the starting moments and against them, as a mean over the cells with spin, µΩ·cm": [72, 140], "the same for the perfect crystal, which should give zero, µΩ·cm": 2.1, "the perfect crystal's for each spin alone, µΩ·cm": [3.9, 4.8], "the perfect crystal's states there": 0.55}, "LDA": {"the residual resistivity, in µΩ·cm": 50.3, "the same from each cell alone, µΩ·cm": [46.2, 54.7, 50.0], "the same from η of 0.2 to 0.6 eV, µΩ·cm": 71.0, "the same for each spin alone, along the starting moments and against them, as a mean over the cells with spin, µΩ·cm": [100, 100], "the same for the perfect crystal, which should give zero, µΩ·cm": 4.2, "the perfect crystal's for each spin alone, µΩ·cm": [8.0, 8.7], "the perfect crystal's states there": 1.2}}, "the methods' range, as % of their mean": 11, "the resistivity over the number of defects for each 100 of all the sites, µΩ·cm": {"PBEsol": 9.1, "r²SCAN": 8.1, "LDA": 8.7}, "the relaxed cells, in PBEsol": {"density, g/cm³": 7.33, "the perfect crystal's density, g/cm³": 7.77, "swelling over the perfect crystal with as many sites, % by volume (unsure by 0.5 points or more)": 2.2, "the largest principal strain of any cell against the perfect crystal, at equal volumes, % (unsure by up to 2 points)": 1.1, "shortest and typical distance from an atom of the first element to the nearest of the second, Å": {"Al–Al": [2.53, 2.65], "Al–Ni": [2.34, 2.41], "Ni–Ni": [2.4, 2.47]}}, "the first cell": {"vectors, Å": [[0.005, -10.565, -7.1], [0.001, -7.047, 10.655], [-14.161, 0.005, 0.002]]}, "notes_on_the_results": {"doubts": ["In PBEsol, r²SCAN and LDA a higher range of η moves the value by over 20%.", "Any ferromagnetism of this crystal is weak, depends on the functional, and may not be the real crystal's."]}, "run_times": ["relaxations with the learned potential PET-MAD, and not DFT, 4 runs (208 atoms): 22 to 29 s each on 4 vCPUs (Intel Xeon).", "PBEsol test for moments, in VASP, 4 runs (208 atoms): 1,916 to 4,252 s each on 32 vCPUs (AMD EPYC, Intel Xeon).", "PBEsol relaxation, in VASP, 4 runs (208 atoms): 1,492 to 2,908 s each on 32 vCPUs (AMD EPYC, Intel Xeon).", "r²SCAN single point with optical matrix elements, in VASP, 6 runs (208 atoms): 9,004 to 18,659 s each on 32 vCPUs (AMD EPYC, Intel Xeon).", "PBEsol single point with optical matrix elements, in VASP, 6 runs (208 atoms): 4,765 to 10,419 s each on 32 vCPUs (AMD EPYC, Intel Xeon).", "LDA single point with optical matrix elements, in VASP, 6 runs (208 atoms): 4,674 to 8,086 s each on 32 vCPUs (AMD EPYC, Intel Xeon)."]}